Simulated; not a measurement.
{"formula": "TbMgSn", "space_group": "I4/mmm", "property": "surface energy and work function", "of": {"face": "(1 1 0)", "termination": "half a plane of Mg, with TbSn at 1.55 Å beneath it as cut"}, "method": {"name": "r²SCAN on a slab", "program": "our DFT code", "known_error": "In our r²SCAN tests, work functions were 0.2 eV too low on average and up to 0.7 (37 faces of 16 crystals), and five elements' mean surface energies within 21% of measurement; compounds' are untested."}, "notes": ["The surface stress is rough: in our test on one face of a metal, it went from 0.8 to 1.9 N/m with the mesh and the thickness.", "The cut leaves half of one plane on each side, and a face that ends in a whole plane can have very different values.", "The cut breaks 8.1 Mg–Sn (3.08 Å), 8.1 Tb–Mg (3.44 Å), 8.1 Tb–Sn (3.15 Å) and 4.0 Mg–Mg (3.11 Å) bonds per nm², for the two new faces together.", "The slab is bare and stoichiometric. A learned potential (PET-OMat) chose its cut and starting positions, from which r²SCAN relaxed it. A reconstruction may have been missed, and no other thickness was tried.", "The values leave out spin–orbit coupling.", "The remaining notes are on the crystal's structure and ground state.", "Tb is calculated as trivalent, with its 4f electrons held in the core, so their moment and levels are left out. Its PAW file is pslibrary's, regenerated with an added f projector that was set by agreement with VASP.", "The ground state's values with spin–orbit coupling are our DFT code's without it, plus the changes that VASP finds in r²SCAN, since our DFT code can't add it with our PAW files that hold 4f electrons in the core."], "caution": "The crystal's structure or ground state is in some doubt; see the notes after the results.", "values": {"surface_energy_J_per_m2": 1.01, "work_function_eV": 3.85, "tensile_surface_stress_averaged_over_directions_N_per_m": 0.6, "outer_atoms_move_out_from_slab_middle_A": {"Mg": -0.18}}, "structure": {"cell": {"a": 4.398, "c": 15.897}, "sites": [["Tb", "4e", 0, 0, 0.166], ["Mg", "4c", 0, 0.5, 0], ["Sn", "4e", 0, 0, 0.3641]], "relaxed_in": "r²SCAN", "starting_structure": "a calculated one from the Materials Project", "slab": {"atoms": 60, "thickness_A": 15.5, "surface_cell": {"a": 6.22, "b": 15.9, "gamma": 90.0}}}, "ground_state": {"method": "r²SCAN", "program": "our DFT code", "energy_above_hull_meV_per_atom": 0, "magnetic_order_without_4f_moments": "none"}, "notes_on_the_results": {"notes": ["Another cut of this face gives 1.01 J/m², as the mean of its two sides.", "The remaining notes are on the crystal's structure and ground state.", "Learned potentials relaxed some other structures of this formula and put them higher, and DFT didn't calculate them, so one may still be lower."]}, "run_times": {"this_property": ["The learned potential PET-OMat, first guess at the structure, which DFT may not use (6 atoms): 10 s on 4 vCPUs (AMD EPYC).", "The learned potential PET-OMat, screening and relaxations of candidate slabs, 3 runs (at most 112 atoms): from 40 s (1 face) to 2.6 min (12 faces) on 16 vCPUs (AMD EPYC), summing to 4.1 min.", "Our DFT code, r²SCAN relaxation in a fixed cell, 5 runs (cell with vacuum): from 12 s (12 atoms, 81 k-points, 4 steps) to 74 s (48 atoms, 27 k-points, 5 steps) on 16 vCPUs, summing to 4.6 min.", "Our DFT code, r²SCAN single point, 4 runs: from 30 s (12 atoms, 169 k-points, cell with vacuum) to 61 s (6 atoms, 1,456 k-points) on 4 vCPUs (AMD EPYC), summing to 2.9 min.", "Our DFT code, r²SCAN single point, 6 runs: from 30 s (12 atoms, 756 k-points) to 1.9 min (60 atoms, 36 k-points, cell with vacuum) on 16 vCPUs (AMD EPYC), summing to 7.6 min.", "Together these used 4.5 vCPU-hours.", "These runs were for 5 cuts of its faces together."]}}